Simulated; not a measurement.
{"series": "On β-PbF₂(111), one Pb atom takes one HCOO after another", "what_changes": "their number", "about": "These values are gathered from the members' own records, and the series may have further members that aren't given here. A pair of members is compared in the methods that have both. The methods disagree on it if two put it in opposite orders, each by more than any stated margin, and it's otherwise too close to tell if one is within that margin. Signs are counted likewise. A percentage is null where the mean size is within the margin. Agreement between methods doesn't show that they're right.", "quantities": [{"quantity": "the energy for the atom to leave with its ligands, in eV", "methods_and_checks": ["A model of a step in thermal atomic layer etching. Materials and reagents are varied systematically, so this pair needn't be a known or workable etch. Each value is the energy of its equation's right side less the left, so a large positive one is a very unfavourable step. What isn't in square brackets is a gas. Each gas is the one written molecule, though some would condense or form dimers, as those of Al and Ga do strongly. Plane-wave PAW DFT, with no zero-point terms. Learned potentials proposed the structures, r²SCAN+rVV10 converged them, and any other method is a single point on those. RPBE has no dispersion term, so can put a state that dispersion binds, as it does a large adsorbed molecule, far too high. This sort missed our check against the temperatures at which chlorosilanes and TiCl₄ begin to etch fluoride powders, which tests only an order. Over 17 cases, the energy of an atom's whole removal from one flat face in r²SCAN+rVV10 put 28 of 38 like pairs (74%) in the measured order, where the mark was 75% and chance gives 50%. Those cases rest on seven slabs, and no other ligand or sort of surface was tested. With two or more ligands on the atom, one search alone can miss a far lower form. "], "members": [{"member": "1", "note": "[Pb with 1 HCOO] → [vacancy] + PbF(HCOO). With 1 HCOO, 1 of the surface's own F has gone to a new site, and that state's energy includes this, on which the methods can differ much. With a first anionic ligand this site rebuilds locally, which in three cases gained only 0.1 to 0.2 eV in r²SCAN+rVV10. The other methods probably differ mostly over that, and not over the exchange. The vacancy rebuilds likewise. The whole face can rebuild to a lower form. Its own record lists a doubt.", "r²SCAN+rVV10": 2.63, "HSE06-D3(BJ)": 2.72, "rev-vdW-DF2": 2.59, "RPBE": 1.47, "ωB97M-V": 2.7}, {"member": "2", "note": "[Pb with 2 HCOO] → [vacancy] + Pb(HCOO)₂. With 2 HCOO, 4 of the surface's own F have gone to new sites, and that state's energy includes this, on which the methods can differ much. With a first anionic ligand this site rebuilds locally, which in three cases gained only 0.1 to 0.2 eV in r²SCAN+rVV10. The other methods probably differ mostly over that, and not over the exchange. The vacancy rebuilds likewise. The whole face can rebuild to a lower form. Its own record lists a doubt.", "r²SCAN+rVV10": 2.62, "HSE06-D3(BJ)": 2.53, "rev-vdW-DF2": 2.22, "RPBE": 0.49, "ωB97M-V": 2.7}], "agreement": {"margin": 0.03, "all methods but RPBE": {"on_each_member's_sign": {"agree": 2, "disagree": 0}, "on_each_pair's_order": {"agree": 0, "disagree": 0, "too_close_to_tell": 1}}, "all methods": {"on_each_member's_sign": {"agree": 2, "disagree": 0}, "on_each_pair's_order": {"agree": 0, "disagree": 0, "too_close_to_tell": 1}}, "HSE06-D3(BJ) against r²SCAN+rVV10": {"on_each_member's_sign": {"agree": 2, "disagree": 0}, "on_each_pair's_order": {"agree": 0, "disagree": 0, "too_close_to_tell": 1}, "mean_difference": 0.0, "mean_absolute_difference_as_percent_of_the_mean_size": 3.4, "mean_absolute_difference_in_changes_between_members_as_percent_of_their_mean_size": null}, "rev-vdW-DF2 against r²SCAN+rVV10": {"on_each_member's_sign": {"agree": 2, "disagree": 0}, "on_each_pair's_order": {"agree": 0, "disagree": 0, "too_close_to_tell": 1}, "mean_difference": -0.22, "mean_absolute_difference_as_percent_of_the_mean_size": 8.4, "mean_absolute_difference_in_changes_between_members_as_percent_of_their_mean_size": null}, "ωB97M-V against r²SCAN+rVV10": {"on_each_member's_sign": {"agree": 2, "disagree": 0}, "on_each_pair's_order": {"agree": 0, "disagree": 0, "too_close_to_tell": 1}, "mean_difference": 0.075, "mean_absolute_difference_as_percent_of_the_mean_size": 2.9, "mean_absolute_difference_in_changes_between_members_as_percent_of_their_mean_size": null}, "RPBE against r²SCAN+rVV10": {"on_each_member's_sign": {"agree": 2, "disagree": 0}, "on_each_pair's_order": {"agree": 0, "disagree": 0, "too_close_to_tell": 1}, "mean_difference": -1.65, "mean_absolute_difference_as_percent_of_the_mean_size": 62.7, "mean_absolute_difference_in_changes_between_members_as_percent_of_their_mean_size": null}}}, {"quantity": "the energy of the whole removal from this site, in eV", "methods_and_checks": ["A model of a step in thermal atomic layer etching. Materials and reagents are varied systematically, so this pair needn't be a known or workable etch. Each value is the energy of its equation's right side less the left, so a large positive one is a very unfavourable step. What isn't in square brackets is a gas. Each gas is the one written molecule, though some would condense or form dimers, as those of Al and Ga do strongly. Plane-wave PAW DFT, with no zero-point terms. Learned potentials proposed the structures, r²SCAN+rVV10 converged them, and any other method is a single point on those. RPBE has no dispersion term, so can put a state that dispersion binds, as it does a large adsorbed molecule, far too high. This sort missed our check against the temperatures at which chlorosilanes and TiCl₄ begin to etch fluoride powders, which tests only an order. Over 17 cases, the energy of an atom's whole removal from one flat face in r²SCAN+rVV10 put 28 of 38 like pairs (74%) in the measured order, where the mark was 75% and chance gives 50%. Those cases rest on seven slabs, and no other ligand or sort of surface was tested. With two or more ligands on the atom, one search alone can miss a far lower form. "], "members": [{"member": "1", "note": "[surface] + HCOOH → [vacancy] + PbF(HCOO) + HF. With a first anionic ligand this site rebuilds locally, which in three cases gained only 0.1 to 0.2 eV in r²SCAN+rVV10. The other methods probably differ mostly over that, and not over the exchange. The vacancy rebuilds likewise. The whole face can rebuild to a lower form. Its own record lists a doubt.", "r²SCAN+rVV10": 2.55, "HSE06-D3(BJ)": 2.94, "rev-vdW-DF2": 3.08, "RPBE": 2.83, "ωB97M-V": 2.63}, {"member": "2", "note": "[surface] + 2 HCOOH → [vacancy] + Pb(HCOO)₂ + 2 HF. With a first anionic ligand this site rebuilds locally, which in three cases gained only 0.1 to 0.2 eV in r²SCAN+rVV10. The other methods probably differ mostly over that, and not over the exchange. The vacancy rebuilds likewise. The whole face can rebuild to a lower form. Its own record lists a doubt.", "r²SCAN+rVV10": 2.37, "HSE06-D3(BJ)": 2.78, "rev-vdW-DF2": 2.94, "RPBE": 2.82, "ωB97M-V": 2.49}], "agreement": {"margin": 0.03, "all methods but RPBE": {"on_each_member's_sign": {"agree": 2, "disagree": 0}, "on_each_pair's_order": {"agree": 1, "disagree": 0}}, "all methods": {"on_each_member's_sign": {"agree": 2, "disagree": 0}, "on_each_pair's_order": {"agree": 0, "disagree": 0, "too_close_to_tell": 1}}, "HSE06-D3(BJ) against r²SCAN+rVV10": {"on_each_member's_sign": {"agree": 2, "disagree": 0}, "on_each_pair's_order": {"agree": 1, "disagree": 0}, "mean_difference": 0.4, "mean_absolute_difference_as_percent_of_the_mean_size": 16.3, "mean_absolute_difference_in_changes_between_members_as_percent_of_their_mean_size": 11.1}, "rev-vdW-DF2 against r²SCAN+rVV10": {"on_each_member's_sign": {"agree": 2, "disagree": 0}, "on_each_pair's_order": {"agree": 1, "disagree": 0}, "mean_difference": 0.55, "mean_absolute_difference_as_percent_of_the_mean_size": 22.4, "mean_absolute_difference_in_changes_between_members_as_percent_of_their_mean_size": 22.2}, "ωB97M-V against r²SCAN+rVV10": {"on_each_member's_sign": {"agree": 2, "disagree": 0}, "on_each_pair's_order": {"agree": 1, "disagree": 0}, "mean_difference": 0.1, "mean_absolute_difference_as_percent_of_the_mean_size": 4.1, "mean_absolute_difference_in_changes_between_members_as_percent_of_their_mean_size": 22.2}, "RPBE against r²SCAN+rVV10": {"on_each_member's_sign": {"agree": 2, "disagree": 0}, "on_each_pair's_order": {"agree": 0, "disagree": 0, "too_close_to_tell": 1}, "mean_difference": 0.365, "mean_absolute_difference_as_percent_of_the_mean_size": 14.8, "mean_absolute_difference_in_changes_between_members_as_percent_of_their_mean_size": 94.4}}}, {"quantity": "the energy of the whole removal from the bulk crystal, in eV", "methods_and_checks": ["A model of a step in thermal atomic layer etching. Materials and reagents are varied systematically, so this pair needn't be a known or workable etch. Each value is the energy of its equation's right side less the left, so a large positive one is a very unfavourable step. What isn't in square brackets is a gas. Each gas is the one written molecule, though some would condense or form dimers, as those of Al and Ga do strongly. Plane-wave PAW DFT, with no zero-point terms. Learned potentials proposed the structures, r²SCAN+rVV10 converged them, and any other method is a single point on those. RPBE has no dispersion term, so can put a state that dispersion binds, as it does a large adsorbed molecule, far too high. This sort missed our check against the temperatures at which chlorosilanes and TiCl₄ begin to etch fluoride powders, which tests only an order. Over 17 cases, the energy of an atom's whole removal from one flat face in r²SCAN+rVV10 put 28 of 38 like pairs (74%) in the measured order, where the mark was 75% and chance gives 50%. Those cases rest on seven slabs, and no other ligand or sort of surface was tested. With two or more ligands on the atom, one search alone can miss a far lower form. "], "members": [{"member": "1", "note": "[Pb's share of the crystal] + HCOOH → PbF(HCOO) + HF. Its own record lists a doubt.", "r²SCAN+rVV10": 2.28, "HSE06-D3(BJ)": 2.2, "rev-vdW-DF2": 2.06, "RPBE": 1.29, "ωB97M-V": 2.26}, {"member": "2", "note": "[Pb's share of the crystal] + 2 HCOOH → Pb(HCOO)₂ + 2 HF. Its own record lists a doubt.", "r²SCAN+rVV10": 2.1, "HSE06-D3(BJ)": 2.04, "rev-vdW-DF2": 1.92, "RPBE": 1.28, "ωB97M-V": 2.11}], "agreement": {"margin": 0.03, "all methods but RPBE": {"on_each_member's_sign": {"agree": 2, "disagree": 0}, "on_each_pair's_order": {"agree": 1, "disagree": 0}}, "all methods": {"on_each_member's_sign": {"agree": 2, "disagree": 0}, "on_each_pair's_order": {"agree": 0, "disagree": 0, "too_close_to_tell": 1}}, "HSE06-D3(BJ) against r²SCAN+rVV10": {"on_each_member's_sign": {"agree": 2, "disagree": 0}, "on_each_pair's_order": {"agree": 1, "disagree": 0}, "mean_difference": -0.07, "mean_absolute_difference_as_percent_of_the_mean_size": 3.2, "mean_absolute_difference_in_changes_between_members_as_percent_of_their_mean_size": 11.1}, "rev-vdW-DF2 against r²SCAN+rVV10": {"on_each_member's_sign": {"agree": 2, "disagree": 0}, "on_each_pair's_order": {"agree": 1, "disagree": 0}, "mean_difference": -0.2, "mean_absolute_difference_as_percent_of_the_mean_size": 9.1, "mean_absolute_difference_in_changes_between_members_as_percent_of_their_mean_size": 22.2}, "ωB97M-V against r²SCAN+rVV10": {"on_each_member's_sign": {"agree": 2, "disagree": 0}, "on_each_pair's_order": {"agree": 1, "disagree": 0}, "mean_difference": -0.005, "mean_absolute_difference_as_percent_of_the_mean_size": 0.7, "mean_absolute_difference_in_changes_between_members_as_percent_of_their_mean_size": 16.7}, "RPBE against r²SCAN+rVV10": {"on_each_member's_sign": {"agree": 2, "disagree": 0}, "on_each_pair's_order": {"agree": 0, "disagree": 0, "too_close_to_tell": 1}, "mean_difference": -0.905, "mean_absolute_difference_as_percent_of_the_mean_size": 41.3, "mean_absolute_difference_in_changes_between_members_as_percent_of_their_mean_size": 94.4}}}]}